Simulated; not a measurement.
{"formula": "Y4HfZn5", "space_group": "P4/mmm", "property": "plasma frequency and Fermi velocity", "method": {"name": "r²SCAN", "program": "The DFT code and BoltzTraP2 26.3.1", "known_error": "In our tests on 28 metals, its plasma frequencies missed the measured ones by 13% in the median and were mostly too high, most of all in the magnets Fe and FeSn, at 1.7 and 2.6 times the measured."}, "notes": ["BoltzTraP2 interpolated the bands from 630 irreducible k-points. The sums over the Fermi surface are at 300 K, without spin–orbit coupling. The plasma frequency is Drude's, unscreened. All electrons are taken to have one mean free path λ, which isn't calculated. Correlations that make electrons heavier are left out."], "structure": {"cell": {"a": 3.494, "c": 17.625}, "sites": [["Y", "2g", 0, 0, 0.1907], ["Y", "2g", 0, 0, 0.3968], ["Hf", "1a", 0, 0, 0], ["Zn", "1d", 0.5, 0.5, 0.5], ["Zn", "2h", 0.5, 0.5, 0.0829], ["Zn", "2h", 0.5, 0.5, 0.2934]], "relaxed_in": "r²SCAN", "starting_structure": "a calculated one from the Alexandria database"}, "values": {"plasma_frequency_eV": 3.28, "rms_fermi_velocity_1e5_m_per_s": 3.27, "resistivity_times_mean_free_path_1e-16_ohm_m2": 16.5, "lowest_plasma_frequency_eV": 2.17, "highest_plasma_frequency_eV": 3.71, "resistivity_times_mean_free_path_along_best_axis_1e-16_ohm_m2": 13.4, "resistivity_times_mean_free_path_along_worst_axis_1e-16_ohm_m2": 30.7}, "ground_state": {"method": "r²SCAN", "program": "dft", "energy_above_hull_meV_per_atom": 35, "magnetic_order": "none"}, "notes_on_the_results": {"notes": ["The plasma frequency is 3.71 eV in the ab plane and 2.17 along c, with a root mean square of 3.28. On their own k-mesh, these sums have 0.82 states per eV and atom at the Fermi level.", "The resistivity times λ is 13.4 × 10⁻¹⁶ Ω m² in the ab plane and 30.7 along c, with a harmonic mean of 16.5."]}, "run_times": {"this_property": ["r²SCAN single point with band energies (10 atoms, 256 k-points, bands at 56 k-points): 22 s on 4 vCPUs (AMD EPYC).", "r²SCAN single point with band energies, 6 runs (10 atoms, 256 k-points): from 12 s (bands at 112 k-points) to 20 s (bands at 630 k-points) on 16 vCPUs (AMD EPYC), summing to 93 s.", "BoltzTraP2, band interpolation and Boltzmann transport, 4 runs (10 atoms, 9 bands): from 3 s (264 irreducible k-points) to 6 s (630 irreducible k-points) on 4 vCPUs (AMD EPYC), summing to 17 s.", "Together these used 27 vCPU-minutes."]}}